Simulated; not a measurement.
{"formula": "Nb2Ir2In", "space_group": "P4/mbm", "property": "electric field gradients and quadrupole couplings", "method": {"name": "r²SCAN", "program": "dft", "known_error": "These runs use's own PAW data, which differ from the ground state's."}, "notes": ["The gradients are for atoms at rest. Vzz is the tensor's principal value of largest size. A coupling is the size of eQVzz/h, for the isotope's tabulated quadrupole moment Q (Stone, IAEA, INDC(NDS)-0833, 2021).", "Spin–orbit coupling is left out, which can move the gradients at and beside Ir and In. In our tests it moved some heavy elements' by next to nothing, and Bi's in Bi₂Se₃ by over half."], "caution": "Some of these results are doubtful; see the notes after them.", "structure": {"cell": {"a": 7.711, "c": 2.938}, "sites": [["Nb", "4g", 0.1637, 0.6637, 0], ["Ir", "4h", 0.3711, 0.8711, 0.5], ["In", "2b", 0, 0, 0.5]], "relaxed_in": "r²SCAN", "starting_structure": "a calculated one from the Alexandria database"}, "values": {"sites": {"Nb": {"Vzz_1e21_V_per_m2": 14.2, "asymmetry": 0.08, "isotope": "93Nb", "quadrupole_coupling_size_MHz": 110, "highest_NQR_line_MHz": 18.3}, "Ir": {"Vzz_1e21_V_per_m2": -10.3, "asymmetry": 0.76, "Vzz_axis": "at right angles to c (towards a neighbouring Ir)", "isotope": "191Ir", "quadrupole_coupling_size_MHz": 204, "highest_NQR_line_MHz": 111}, "In": {"Vzz_1e21_V_per_m2": 1.77, "asymmetry": 0.0, "isotope": "115In", "quadrupole_coupling_size_MHz": 33.0, "highest_NQR_line_MHz": 5.5}}}, "ground_state": {"method": "r²SCAN", "program": "dft", "energy_above_hull_meV_per_atom": 11, "magnetic_order": "none"}, "notes_on_the_results": {"notes": ["By Löwdin's projections in the DFT code, Ir's d orbitals hold 7.92 electrons, and dxy + dx²−y² − (dxz + dyz)/2 − dz² is −0.04, with z along the axis of Vzz. These counts move charge from anions to cations, so they compare only between sites with like neighbours, and to about 0.03 electron. A positive imbalance makes Vzz more positive, but uneven p orbitals, which aren't counted, often outweigh it.", "The gradient at Ir is less sure than the known error says.", "At Nb and In, a coarser mesh of k-points may change the gradient by up to a quarter, or by 0.04 × 10²¹ V/m² where it is small."]}, "run_times": {"this_property": ["r²SCAN single point with electric field gradients (10 atoms, 2,268 k-points): 49 s on 4 vCPUs (Intel Xeon).", "r²SCAN single point with electric field gradients on a coarser k-mesh as a check (10 atoms, 1,078 k-points): 63 s on 4 vCPUs (Intel Xeon).", "r²SCAN single point (10 atoms, 500 k-points): 23 s on 4 vCPUs (Intel Xeon).", "Together these used 9.0 vCPU-minutes."]}}